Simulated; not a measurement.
{"formula": "Sr2Au3Ga", "space_group": "Fmmm", "property": "Mössbauer parameters", "of": {"nucleus": "197Au"}, "method": {"name": "r²SCAN", "program": "dft", "known_error": "Those of linear gold(I) were 11 to 38% too small, and those of square-planar gold(III) up to 1.9 mm/s off, most of all where the measured one is near zero."}, "notes": ["Spin–orbit coupling is left out, which can move the gradients at and beside Au. In our tests it moved some heavy elements' by next to nothing, and Bi's in Bi₂Se₃ by over half.", "The line was fitted to shifts from −1.47 to +2.45 mm/s, so one outside that range may be further off."], "structure": {"cell": {"a": 8.229, "b": 9.273, "c": 15.981}, "sites": [["Sr", "8f", 0.25, 0.25, 0.25], ["Sr", "8g", 0.2412, 0, 0], ["Au", "8i", 0, 0, 0.1733], ["Au", "16m", 0, 0.2374, 0.4132], ["Ga", "8i", 0, 0, 0.333]], "relaxed_in": "r²SCAN", "starting_structure": "a calculated one from the Alexandria database"}, "values": {"sites": {"Au1": {"isomer_shift_mm_per_s": null, "quadrupole_splitting_mm_per_s": 2.93, "Vzz_1e21_V_per_m2": 27.1, "asymmetry": 0.36, "Vzz_axis": "along a"}, "Au2": {"isomer_shift_mm_per_s": null, "quadrupole_splitting_mm_per_s": 3.6, "Vzz_1e21_V_per_m2": 33.1, "asymmetry": 0.38, "Vzz_axis": "along a"}}}, "ground_state": {"method": "r²SCAN", "program": "dft", "energy_above_hull_meV_per_atom": 16, "magnetic_order": "none"}, "notes_on_the_results": {"notes": ["The parameters are for atoms at rest. Velocities are for the γ ray of 77.3 keV. The splitting has the sign of eQVzz, for the ground level's tabulated quadrupole moment Q of +547 mb (Stone, IAEA, INDC(NDS)-0833, 2021). A site's number counts its element's sites in the structure's order.", "At Au1 the isomer shift comes out as +5.06 mm/s.", "At Au2 the isomer shift comes out as +5.15 mm/s.", "By Löwdin's projections in the DFT code, Au1's d orbitals hold 9.68 electrons, and dxy + dx²−y² − (dxz + dyz)/2 − dz² is −0.03, with z along the axis of Vzz; Au2's d orbitals hold 9.68 electrons, and dxy + dx²−y² − (dxz + dyz)/2 − dz² is −0.04, with z along the axis of Vzz. These counts move charge from anions to cations, so they compare only between sites with like neighbours, and to about 0.03 electron. A positive imbalance makes Vzz more positive, but uneven p orbitals, which aren't counted, often outweigh it.", "The isomer shift is against a source in Pt, from the density at the nucleus by a straight line that is fitted to the measured shifts of 12 sites. It misses those by nearly a fifth of their range, so the shift isn't given as a value.", "The remaining notes are on the crystal's structure and ground state.", "Another structure of this formula, one from Alexandria in space group Pmm2, lies 11 meV per atom below the crystal."]}, "run_times": {"this_property": ["r²SCAN single point with electric field gradients (12 atoms, 720 k-points): 88 s on 4 vCPUs (Intel Xeon).", "r²SCAN single point with electric field gradients on a coarser k-mesh as a check (12 atoms, 288 k-points): 76 s on 4 vCPUs (Intel Xeon).", "r²SCAN single point (12 atoms, 288 k-points): 14 s on 16 vCPUs (AMD EPYC).", "Together these used 15 vCPU-minutes."]}}